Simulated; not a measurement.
{"formula": "In3Ga", "space_group": "P4/mmm", "property": "relaxed structure and formation energy", "method": {"name": "r²SCAN", "program": "dft", "known_error": "On alloys and other crystals with few anions or none in our tests, it missed measured formation enthalpies by 0.05 eV per atom and volumes by 1.5% on average. Its competing phases and elements may have used any of our builds. Put on one zero, their energies agreed within 0.13 meV per atom in nine of ten, but about one magnetic run in fifty ended in another state."}, "notes": ["DFT took every step of the relaxation. No distortion of lower symmetry was looked for, except any that an order of spins or orbitals brings, so the crystal may be unstable against one.", "The hull is built from a list of measured and predicted phases of these elements, in the same method. Most of those were relaxed by a learned potential and then loosely by DFT, which in a few left the potential's cell as it was.", "The states at the Fermi level are averaged over about 0.1 eV.", "A label such as In1 counts that element's sites, in the structure's order.", "The formation energy is relative to tetragonal In and α-Ga."], "caution": "Some of these results are doubtful; see the notes after them.", "structure": {"cell": {"a": 3.191, "c": 9.528}, "sites": [["In", "1a", 0, 0, 0], ["In", "2h", 0.5, 0.5, 0.2699], ["Ga", "1b", 0, 0, 0.5]], "relaxed_in": "r²SCAN", "before_relaxation": {"source": "a guess, made by putting other elements into another crystal's structure, and relaxing or resizing it with learned potentials", "space_group": "P4/mmm", "cell": {"a": 3.204, "c": 9.415}, "sites": [["In", "1a", 0, 0, 0], ["In", "2h", 0.5, 0.5, 0.2712], ["Ga", "1b", 0, 0, 0.5]]}}, "values": {"formation_energy_eV_per_atom": 0.057, "energy_above_hull_meV_per_atom": 72, "cohesive_energy_eV_per_atom": 2.45, "band_gap_eV": 0.0, "states_at_fermi_level_per_eV_per_atom": 0.44, "unenhanced_sommerfeld_coefficient_mJ_per_K2_per_mol_of_atoms": 1.05, "density_g_per_cm3": 7.09, "volume_Å3_per_atom": 24.25, "magnetic_order": "none", "dimensions_of_bonding": 3, "is_polar": false, "nearest_neighbours_Å": {"In–Ga": 3.15, "In–In": 3.19}, "neighbours": {"In1": "12 In (4 at 3.19 and 8 at 3.42 Å) [cuboctahedron]", "In2": "4 Ga at 3.15 Å and 8 In (4 at 3.19 and 4 at 3.42 Å) [cuboctahedron]", "Ga": "8 In at 3.15 Å and 4 Ga at 3.19 Å [cuboctahedron]"}, "lowest_mixture_of_other_formulas": [{"formula": "In", "space_group": "Cmce", "share_of_atoms": 0.75, "formation_energy_eV_per_atom": -0.019, "lies_below_the_elements_reference": true, "structure_is_by_analogy": true}, {"formula": "Ga", "share_of_atoms": 0.25}], "energy_above_that_mixture_meV_per_atom": 72, "lower_form_from_a_second_start": {"space_group": "P4/mmm", "cell": {"a": 3.335, "c": 8.702}, "sites": [["In", "1a", 0, 0, 0], ["In", "2h", 0.5, 0.5, 0.2723], ["Ga", "1b", 0, 0, 0.5]]}}, "notes_on_the_results": {"notes": ["Started from a learned potential's guess instead, DFT relaxes the crystal into another form, with space group P4/mmm and 24.19 Å³ per atom, which is 4 meV per atom lower.", "Neighbours in that form: In1 has 12 In (4 at 3.33 and 8 at 3.34 Å) [cuboctahedron]. In2 has 4 Ga at 3.08 Å and 8 In (4 at 3.33 and 4 at 3.34 Å) [cuboctahedron]. Ga has 8 In at 3.08 Å and 4 Ga at 3.33 Å [cuboctahedron].", "The other values and the later notes are of the crystal, and not of that form.", "Another structure of this formula, one from the Materials Project in space group I4/mmm, lies 5 meV per atom above the crystal, which counts as a tie, and has nearly the same volume.", "The relaxed crystal is itself among the listed phases, one built by analogy with a form of TlIn₃.", "No lower state came from starting with parallel or opposed spins."]}, "run_times": {"relaxation_and_ground_state": ["The learned potential PET-MAD, first guess at the structure, which DFT may not use (4 atoms): 12 s on 4 vCPUs (Intel Xeon).", "r²SCAN single point, 20 runs: from 5 s (4 atoms, 400 k-points, light settings) to 16 s (8 atoms, 200 k-points, spin-polarised, light settings) on 4 vCPUs (AMD EPYC), summing to 2.8 min.", "r²SCAN relaxation, 4 runs (4 atoms): from 7 s (144 k-points, 5 steps) to 12 s (392 k-points, 6 steps) on 4 vCPUs (AMD EPYC), summing to 38 s.", "r²SCAN relaxation, 2 runs (4 atoms, 2,250 k-points): 14 s (8 steps) and 27 s (7 steps) on 16 vCPUs.", "r²SCAN single point with band energies (4 atoms, 432 k-points, bands at 234 k-points): 12 s on 4 vCPUs (AMD EPYC).", "Together these used 26 vCPU-minutes."]}}